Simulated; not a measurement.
{"formula": "BaCuAl2", "space_group": "R-3m", "property": "electric field gradients and quadrupole couplings", "method": {"name": "r²SCAN", "program": "dft", "known_error": "In our tests on 74 crystals, none a known magnet or with a U, 83 quadrupole couplings lay typically 10% from the measured ones, but small ones can be far off, and in four salts with nearly degenerate d orbitals Fe's Mössbauer splittings were mostly 1.6 to 3 times too large."}, "notes": ["The gradients are for atoms at rest. Vzz is the tensor's principal value of largest size. A coupling is the size of eQVzz/h, for the isotope's tabulated quadrupole moment Q (Stone, IAEA, INDC(NDS)-0833, 2021).", "The gradients are those of the magnetic state, whose order, uneven filling of the orbitals or slight distortion can give a site a gradient or an asymmetry that the structure's symmetry forbids. Where it makes a site's atoms differ, the largest is given. An NQR line leaves out the hyperfine field of that order, which would split it."], "caution": "Some of these results are doubtful; see the notes after them.", "structure": {"cell": {"a": 4.284, "c": 18.739}, "sites": [["Ba", "3a", 0, 0, 0], ["Cu", "3b", 0, 0, 0.5], ["Al", "6c", 0, 0, 0.1955]], "relaxed_in": "r²SCAN", "starting_structure": "a calculated one from the Alexandria database"}, "values": {"sites": {"Ba": {"Vzz_1e21_V_per_m2": -9.0, "asymmetry": 0.0, "isotope": "137Ba", "quadrupole_coupling_size_MHz": 51.3, "highest_NQR_line_MHz": 25.7}, "Cu": {"Vzz_1e21_V_per_m2": 1.73, "asymmetry": 0.0, "Vzz_axis": "along c", "isotope": "63Cu", "quadrupole_coupling_size_MHz": 9.18, "highest_NQR_line_MHz": 4.59}, "Al": {"Vzz_1e21_V_per_m2": 1.94, "asymmetry": 0.0, "isotope": "27Al", "quadrupole_coupling_size_MHz": 6.88, "highest_NQR_line_MHz": 2.07}}}, "ground_state": {"method": "r²SCAN", "program": "dft", "energy_above_hull_meV_per_atom": 70, "magnetic_order": "ferromagnetic", "kind_of_order_is_decided_in_this_method": false}, "notes_on_the_results": {"notes": ["By Löwdin's projections, Cu's d orbitals hold 9.71 electrons, and dxy + dx²−y² − (dxz + dyz)/2 − dz² is −0.08, with z along the axis of Vzz. These counts move charge from anions to cations, so they compare only between sites with like neighbours, and to about 0.03 electron. A positive imbalance makes Vzz more positive, but uneven p orbitals, which aren't counted, often outweigh it.", "At Ba and Al, a coarser mesh of k-points may change the gradient by up to a quarter, or by 0.04 × 10²¹ V/m² where it is small.", "The remaining notes are on the crystal's structure and ground state.", "The crystal lies 70 meV per atom above another structure of this formula, one built by analogy with a form of MgCuAl₂, in space group Cmcm.", "DFT often gives a metal weak moments that the real one lacks, so this one's may not be real."]}, "run_times": {"this_property": ["r²SCAN single point with electric field gradients, 2 runs (4 atoms, spin-polarised): 41 s (5,324 k-points) and 1.7 min (10,584 k-points) on 16 vCPUs (Intel Xeon).", "r²SCAN single point (4 atoms, 2,560 k-points, spin-polarised): 35 s on 16 vCPUs (Intel Xeon).", "Together these used 48 vCPU-minutes."]}}